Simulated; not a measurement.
{"step": "Mo(N(CH3)2)* + H* → Mo* + HN(CH3)2*", "face": "tetragonal MoSi₂(110)", "about": "Part of a network of reactions for the thermal atomic layer deposition of MoSi2 on itself. The slab was cut from the crystal at rev-vdW-DF2's lattice (a = 3.215, c = 7.867 Å), and is 6.8 Å thick, with its lowest 50% of atoms held and Mo and Si outermost. In rev-vdW-DF2 its surface energy is 8% above that of the lowest face that was tried, (112), at chemical potentials midway between those of the film's equilibria with its two neighbouring solids. In rev-vdW-DF2's tests of this slab with Cl, CO and an adatom, a finer k-mesh than the energies' moved an energy of adsorption by up to 0.005 eV (0.2%), a wider cell (where the site was the same) by 0.007 eV (0.3%), and more held layers by 0.04 eV (2.1%), where the percentages are of those energies' mean size. The film is taken to be this form of the crystal, though it may grow in another, or be amorphous.", "method": "Plane-wave PAW DFT in our DFT code. rev-vdW-DF2 made the structures and vibrations, from starts that learned potentials proposed, and r²SCAN+rVV10, optB88-vdW and RPBE are single points on those structures. optB88-vdW is close kin to rev-vdW-DF2, so their agreement shows little, and RPBE has no dispersion, so it binds large fragments too weakly. A star marks what is adsorbed. Each fragment is alone in its cell on a clean face, where a film that grows is crowded and rough. Energies are electronic, with no zero-point energy unless they say so. The slab is Mo28Si56, with its lowest 42 atoms held, in a cell of 1.25 nm² by 25 Å, with a dipole correction. Its k-mesh is 2×2 shifted for structures and 3×3 for energies, which are extrapolated from a Gaussian smearing of 0.2 eV. Each energy had a search for lower electronic states. rev-vdW-DF2's also tested for a magnet, and the other methods have spin only where it found one. Wavenumbers are with the slab held still, so by the reduced mass the stretch of a bond to one of its atoms is too low, by up to about half where that atom is much the lighter. Reactants and products are each at their lowest found, and apart, from runs that aren't among those timed here. Atoms count as bonded within 1.22 times the sum of their covalent radii plus 0.1 Å, and hollows of different stacking aren't told apart.", "search": "The learned potential PET-MAD began 36 scans and 80 guesses with the bonds half made, and refined the lowest, which it also tried at 24 other places. Another learned potential climbed from 32 copies of the lowest tops. DFT tried 3 of the lowest paths, and a lower one may exist. Moves between sites and conformers are taken to be faster than the step. One calculator jumped between all these structures, which is the likely cause of any warning on its trajectory's energy.", "known_errors": ["Against 15 barriers of small molecules on Ru, Rh, Ir and NiAl, derived from measurements (three are those of functionals that match molecular beams, one of them RPBE), the mean absolute error was 0.41 eV (46% of the mean size) in rev-vdW-DF2, 0.50 (55%) in r²SCAN+rVV10, 0.35 (39%) in optB88-vdW and 0.16 (18%) in RPBE. On average rev-vdW-DF2 put the 7 from the gas 0.56 eV (77%) too low, the 5 splittings on the surface 0.29 eV (31%) too low and the 3 recombinations 0.28 eV (22%) too high. In rev-vdW-DF2, 29 differences between them of over 0.2 eV (0.87 on average) were 58% off, and 86% had the right sign. So rev-vdW-DF2 missed our pass mark (0.2 eV and 25%, with differences under 50% off and 85% right in sign). RPBE met it. Trends between faces are barely tested. No measured case had a halogen, a precursor or a large ligand, or was on Mo or a silicide.", "In all 26 whole reactions that were checked against tabulated enthalpies (of metal halides, carbonyls and RuO₄), all four methods put the way from the gaseous precursor to the film too far uphill, by a mean 1.6 to 1.9 eV a molecule (47% to 57% of the mean size). Their spread doesn't show this error, and how it's shared among the steps is unknown.", "A random 162 steps were searched again on PET-MAD alone, about three times as hard and from another seed. In rev-vdW-DF2 its top was over 0.1 eV lower (about 14% of a typical barrier) in 24, and that much higher in 11. Only 10 of the lower ones were converged saddles that lead to the products, and those were at most 0.5 eV lower.", "As a test of the program alone, VASP made r²SCAN+rVV10 single points on the same structures for 1099 steps of smaller fragments without spin. Its barriers differed from our DFT code's by a mean 0.004 eV (0.6% of their mean size), and by at most 0.03."], "outcome": "The top is a saddle that was converged on DFT's forces, with a negative curvature along its mode. DFT relaxations from its two sides gave the structures before and after it. Those could stop at 0.05 eV/Å, so either may be a shelf and no true minimum. It's the highest point of a path of several stages, not all of which DFT followed.", "top_above_the_reactants_eV": {"rev-vdW-DF2": 0.88, "r²SCAN+rVV10": 0.82, "optB88-vdW": 0.9, "RPBE": 1.04, "range": "0.22 eV, 24% of their mean size (0.08 eV without RPBE)"}, "reaction_energy_eV": {"rev-vdW-DF2": 0.28, "r²SCAN+rVV10": 0.32, "optB88-vdW": 0.3, "RPBE": 0.49, "range": "0.21 eV, 60% of their mean size (0.04 eV without RPBE)", "signs": "agree"}, "rates": {"about": "By transition-state theory, at kT/h over the highest in free energy of the top and the two sides, with no tunnelling, diffusion or count of equivalent paths. Where two fragments meet, a constant is per site, and is to be multiplied by both coverages. The adsorbate's atoms vibrate harmonically on a rigid slab, with imaginary modes and those under 50 cm⁻¹ raised to that, which understates the entropy of what is loosely bound.", "°C": [200, 300, 400], "forward": {"rev-vdW-DF2_zero_point_change_to_the_top_eV": 0.17, "rev-vdW-DF2_prefactor_over_the_top_at_300_°C_per_s": "2.1e+12", "log10_rate_constant_per_s": {"rev-vdW-DF2": [1.2, 3.1, 4.5], "r²SCAN+rVV10": [1.8, 3.6, 4.9], "optB88-vdW": [1.0, 2.9, 4.3], "RPBE": [-0.4, 1.8, 3.3], "range": [2.2, 1.8, 1.6], "range_without_RPBE": [0.8, 0.7, 0.6]}}, "backward": {"rev-vdW-DF2_zero_point_change_to_the_top_eV": -0.07, "rev-vdW-DF2_prefactor_over_the_top_at_300_°C_per_s": "1.6e+13", "log10_rate_constant_per_s": {"rev-vdW-DF2": [7.5, 8.5, 9.3], "r²SCAN+rVV10": [8.4, 9.3, 9.9], "optB88-vdW": [7.4, 8.5, 9.2], "RPBE": [8.1, 9.0, 9.7], "range": [1.0, 0.8, 0.7], "range_without_RPBE": [1.0, 0.8, 0.7]}}}, "in_rev-vdW-DF2": {"apart": {"Mo(N(CH3)2)*": "Mo to 1 Mo and 3 Si", "H*": "H to 1 Mo", "Mo*": "Mo to 2 Mo and 2 Si", "HN(CH3)2*": "N to 1 Mo"}, "along_the_path": {"before": {"eV_against_the_top_on_the_structures_mesh": -0.91, "parting_Mo1–N6_Å": 2.25, "forming_N6–H11_Å": 1.03, "bonded": "Mo to 2 Mo and 2 Si"}, "top": {"eV_against_the_top_on_the_structures_mesh": 0.0, "parting_Mo1–N6_Å": 2.65, "forming_N6–H11_Å": 1.03, "bonded": "Mo to 2 Mo and 2 Si"}, "after": {"eV_against_the_top_on_the_structures_mesh": -0.37, "parting_Mo1–N6_Å": 3.6, "forming_N6–H11_Å": 1.03, "bonded": "Mo to 2 Mo and 2 Si; N to 1 Mo"}}, "at_the_top": {"bonds_to_the_slab_Å": {"Mo1–Si(s)": [2.32, 2.33], "Mo1–Mo(s)": [2.44, 3.17]}, "own_bonds_Å": {"Mo1–N6": 2.65, "C2–N6": 1.47, "N6–C7": 1.47}, "bader_charge_e": -0.01, "bader_charges_e": {"Mo1": -0.01, "C2": 0.31, "N6": -1.02, "C7": 0.3}, "work_function_eV": {"clean": 4.45, "with_it": 3.47}, "d_band_centre_of_the_bonded_atoms_when_clean_eV": -0.11, "largest_move_of_a_slab_atom_Å": 0.28, "wavenumbers_cm-1": "121i 40 73 84 110 137 160 164 221 240 267 404 834 940 988 1047 1108 1154 1212 1367 1387 1401 1409 1425 1441 1451 2867 2887 2923 2937 3010 3020 3199", "structure_Å": "Mo1 0.00 0.00 1.65; C2 -2.57 0.35 3.53; H3 -1.63 0.84 3.83; H4 -3.15 1.06 2.94; H5 -3.12 0.08 4.46; N6 -2.27 -0.84 2.72; C7 -1.61 -1.91 3.48; H8 -1.56 -2.82 2.87; H9 -2.14 -2.12 4.43; H10 -0.58 -1.61 3.74; H11 -3.16 -1.22 2.35; Si(s) -1.01 1.40 0.08; Si(s) -0.05 -1.58 -0.05; Mo(s) -2.55 -0.82 -0.05; Mo(s) 1.62 0.67 -0.05"}}, "run_times": ["a search for a fragment's poses with the learned potential PET-MAD (94 atoms): 626 s on 16 vCPUs (AMD EPYC).", "a search for a step's saddles with the learned potential PET-MAD (95 atoms): 5,255 s on 16 vCPUs (Intel Xeon).", "rev-vdW-DF2 search for a saddle and its ends in our DFT code, with the learned potential PET-MAD choosing the steps, 2 runs (95 atoms): 746 to 1,094 s each on 16 vCPUs (AMD EPYC).", "rev-vdW-DF2 relaxation of a slab in our DFT code (84 atoms): 23 s on 16 vCPUs (AMD EPYC).", "rev-vdW-DF2 single point on a slab in our DFT code, with a search for lower electronic states, 3 runs (84 to 95 atoms): 23 to 313 s each on 16 vCPUs (AMD EPYC).", "r²SCAN+rVV10 single point on a slab in our DFT code, with a search for lower electronic states, 2 runs (84 to 95 atoms): 89 to 142 s each on 16 vCPUs (AMD EPYC).", "optB88-vdW single point on a slab in our DFT code, with a search for lower electronic states, 2 runs (84 to 95 atoms): 34 to 125 s each on 16 vCPUs (AMD EPYC, Intel Xeon).", "RPBE single point on a slab in our DFT code, with a search for lower electronic states, 2 runs (84 to 95 atoms): 37 to 77 s each on 16 vCPUs (AMD EPYC).", "searches for saddles and their ends with a learned potential, and not DFT (95 atoms): 34 s on one shared H100.", "rev-vdW-DF2 force constants of an adsorbate by finite differences in our DFT code, 2 runs (95 atoms): 619 to 1,635 s each on 16 vCPUs (Intel Xeon)."]}